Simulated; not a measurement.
{"formula": "K3NbBr2Cl6", "space_group": "C2/m", "property": "band gap", "method": {"name": "HSE06, without phonons or spin–orbit coupling, but for the values that name the coupling", "program": "dft", "known_error": "We have no test on such crystals, and in our tests on other compounds of early transition metals HSE06 was usually wider than the measured gap, mostly an edge of absorption, by 0.4 to 1.0 eV."}, "notes": ["The change that spin–orbit coupling makes to the gap is from HSE06 made self-consistent with it."], "values": {"band_gap_eV": 1.89, "gap_type": "direct", "valence_top_at": "Γ", "conduction_bottom_at": "Γ", "least_direct_gap_eV": 1.89, "band_gap_with_spin_orbit_eV": 1.74, "least_direct_gap_with_spin_orbit_eV": 1.74}, "structure": {"cell": {"a": 15.917, "b": 8.613, "c": 5.535, "beta": 90.62}, "sites": [["K", "2a", 0, 0, 0], ["K", "4f", 0.25, 0.25, 0.5], ["Nb", "2d", 0, 0.5, 0.5], ["Br", "4i", 0.1933, 0, 0.1056], ["Cl", "4i", 0.3813, 0, 0.7495], ["Cl", "8j", 0.0649, 0.3045, 0.7388]], "relaxed_in": "r²SCAN+rVV10", "starting_structure": "a calculated one from the Alexandria database"}, "ground_state": {"method": "r²SCAN+rVV10", "program": "dft", "energy_above_hull_meV_per_atom": 72, "band_gap_eV": 1.19, "magnetic_order": "none"}, "run_times": {"this_property": ["HSE06 single point with band energies (12 atoms, 48 k-points, bands at 4 k-points): 23 s on 32 vCPUs (Intel Xeon).", "HSE06 single point with band energies (12 atoms, 9 k-points, bands at 7 k-points): 13 s on 16 vCPUs (Intel Xeon).", "r²SCAN+SOC single point with band energies (12 atoms, 16 k-points, with a search for the band edges over many further k-points): 14 s on 16 vCPUs (Intel Xeon).", "HSE06+SOC single point (12 atoms, 9 k-points): 32 s on 16 vCPUs (AMD EPYC).", "r²SCAN single point, 2 runs (12 atoms): 7 s (24 k-points) and 24 s (120 k-points) on 4 vCPUs (Intel Xeon).", "r²SCAN single point with band energies (12 atoms, 24 k-points, bands at 62 k-points): 14 s on 16 vCPUs (Intel Xeon).", "r²SCAN single point with band energies (12 atoms, 24 k-points, bands at 5 k-points): 8 s on 4 vCPUs (Intel Xeon).", "Together these used 34 vCPU-minutes."]}}